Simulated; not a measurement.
{"formula": "SrAg4Ga", "space_group": "Cmmm", "property": "electric field gradients and quadrupole couplings", "method": {"name": "r²SCAN", "program": "dft", "known_error": "In our tests on 74 crystals, 83 quadrupole couplings of various elements lay typically 10% from the measured ones, and within 25% four times in five, though small ones can be far off."}, "notes": ["The gradients are for atoms at rest. Vzz is the tensor's principal value of largest size. A coupling is the size of eQVzz/h, for the isotope's tabulated quadrupole moment Q (Stone, IAEA, INDC(NDS)-0833, 2021). A site's number counts its element's sites in the structure's order."], "caution": "Some of these results are doubtful; see the notes after them.", "values": {"sites": {"Sr": {"Vzz_1e21_V_per_m2": 3.99, "asymmetry": 0.06, "isotope": "87Sr", "quadrupole_coupling_size_MHz": 29.4, "highest_NQR_line_MHz": 4.9}, "Ag1": {"Vzz_1e21_V_per_m2": 6.85, "asymmetry": 0.33}, "Ag2": {"Vzz_1e21_V_per_m2": -6.63, "asymmetry": 0.65}, "Ga": {"Vzz_1e21_V_per_m2": -1.99, "asymmetry": 0.24, "Vzz_axis": "along c", "isotope": "69Ga", "quadrupole_coupling_size_MHz": 8.23, "highest_NQR_line_MHz": 4.15}}}, "structure": {"cell": {"a": 5.828, "b": 9.49, "c": 4.562}, "sites": [["Sr", "2a", 0, 0, 0], ["Ag", "4f", 0.25, 0.25, 0.5], ["Ag", "4i", 0, 0.3445, 0], ["Ga", "2c", 0.5, 0, 0.5]], "relaxed_in": "r²SCAN", "starting_structure": "a calculated one, made by putting other elements into a structure from the Materials Project or the Crystallography Open Database and relaxing it with the learned potential PET-OMat"}, "ground_state": {"method": "r²SCAN", "program": "dft", "energy_above_hull_meV_per_atom": 17, "magnetic_order": "none"}, "notes_on_the_results": {"notes": ["By Löwdin's projections, Ga's p orbital along the axis of Vzz holds 0.94 electrons, and the two across it 0.94 each on average. These counts move charge from anions to cations, so they compare only between sites with like neighbours, and to about 0.03 electron. In our tests an imbalance of under 0.2 electron followed the gradient poorly.", "At Sr, Ag1 and Ag2, a coarser mesh of k-points may change the gradient by up to a quarter, or by 0.04 × 10²¹ V/m² where it is small."]}, "run_times": {"this_property": ["r²SCAN single point with electric field gradients (6 atoms, 3,120 k-points): 17 s on 16 vCPUs (AMD EPYC).", "r²SCAN single point with electric field gradients (6 atoms, 1,536 k-points): 34 s on 4 vCPUs (AMD EPYC).", "r²SCAN single point (6 atoms, 756 k-points): 34 s on 4 vCPUs (AMD EPYC).", "Together these used 9.1 vCPU-minutes."]}}